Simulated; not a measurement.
{"formula": "CuSeO3·2H2O", "space_group": "P2_12_12_1", "property": "electric field gradients and quadrupole couplings", "method": {"name": "r²SCAN+U (U = 3 eV on Cu)", "program": "dft", "known_error": "In our tests on 74 crystals, none a known magnet or with a U, 83 quadrupole couplings lay typically 10% from the measured ones, but small ones can be far off, and in four salts with nearly degenerate d orbitals Fe's Mössbauer splittings were mostly 1.6 to 3 times too large."}, "notes": ["The gradients are for atoms at rest. Vzz is the tensor's principal value of largest size. A coupling is the size of eQVzz/h, for the isotope's tabulated quadrupole moment Q (Stone, IAEA, INDC(NDS)-0833, 2021). A site's number counts its element's sites in the structure's order.", "The gradients are those of the magnetic state, whose order, uneven filling of the orbitals or slight distortion can give a site a gradient or an asymmetry that the structure's symmetry forbids. Where it makes a site's atoms differ, the largest is given. An NQR line leaves out the hyperfine field of that order, which would split it.", "Our tests had no ²H. Where water or a CH₃, NH₃ or NH₄ group turns, a measured coupling is an average, and can be far smaller.", "The remaining notes are on the crystal's structure and ground state.", "In our tests on ten oxides and oxychlorides of divalent Cu, the gap in r²SCAN with a U missed measured ones by 0.4 eV on average, and was from 1.0 too narrow to 0.4 too wide.", "r²SCAN+U can choose the wrong magnetic order, or give one to a crystal that really has none."], "caution": "Some of these results are doubtful; see the notes after them.", "values": {"sites": {"Cu": {"Vzz_1e21_V_per_m2": -17.5, "asymmetry": 0.04, "Vzz_axis": "at 82° to its shortest bond (to O)", "isotope": "63Cu", "quadrupole_coupling_size_MHz": 92.9, "highest_NQR_line_MHz": 46.5}, "H1": {"Vzz_1e21_V_per_m2": 3.82, "asymmetry": 0.11, "isotope": "2H", "quadrupole_coupling_size_MHz": 0.264, "highest_NQR_line_MHz": 0.205}, "H2": {"Vzz_1e21_V_per_m2": 3.25, "asymmetry": 0.14, "isotope": "2H", "quadrupole_coupling_size_MHz": 0.225, "highest_NQR_line_MHz": 0.176}, "H3": {"Vzz_1e21_V_per_m2": 2.76, "asymmetry": 0.11, "isotope": "2H", "quadrupole_coupling_size_MHz": 0.191, "highest_NQR_line_MHz": 0.148}, "H4": {"Vzz_1e21_V_per_m2": 2.78, "asymmetry": 0.1, "isotope": "2H", "quadrupole_coupling_size_MHz": 0.192, "highest_NQR_line_MHz": 0.149}, "Se": {"Vzz_1e21_V_per_m2": -35.2, "asymmetry": 0.01}, "O1": {"Vzz_1e21_V_per_m2": 13.4, "asymmetry": 0.52, "isotope": "17O", "quadrupole_coupling_size_MHz": 8.29, "highest_NQR_line_MHz": 2.37}, "O2": {"Vzz_1e21_V_per_m2": 13.5, "asymmetry": 0.48, "isotope": "17O", "quadrupole_coupling_size_MHz": 8.37, "highest_NQR_line_MHz": 2.41}, "O3": {"Vzz_1e21_V_per_m2": -13.1, "asymmetry": 0.8, "isotope": "17O", "quadrupole_coupling_size_MHz": 8.12, "highest_NQR_line_MHz": 2.22}, "O4": {"Vzz_1e21_V_per_m2": -11.0, "asymmetry": 0.65, "isotope": "17O", "quadrupole_coupling_size_MHz": 6.78, "highest_NQR_line_MHz": 1.9}, "O5": {"Vzz_1e21_V_per_m2": 13.9, "asymmetry": 0.5, "isotope": "17O", "quadrupole_coupling_size_MHz": 8.59, "highest_NQR_line_MHz": 2.46}}}, "structure": {"cell": {"a": 6.616, "b": 7.382, "c": 9.129}, "sites": [["Cu", "4a", 0.2244, 0.0379, 0.4008], ["H", "4a", -0.0097, 0.9484, 0.1565], ["H", "4a", 0.0673, 0.6469, 0.3203], ["H", "4a", 0.119, 0.3159, 0.5554], ["H", "4a", 0.1926, 0.6243, 0.9582], ["Se", "4a", 0.0191, 0.7917, 0.64], ["O", "4a", -0.002, 0.9792, 0.5305], ["O", "4a", 0.0191, 0.8923, 0.8098], ["O", "4a", 0.0481, 0.0632, 0.1877], ["O", "4a", 0.186, 0.2957, 0.4589], ["O", "4a", 0.2256, 0.2187, 0.8603]], "relaxed_in": "r²SCAN+U (U = 3 eV on Cu)", "starting_structure": "a measured one from the Crystallography Open Database"}, "ground_state": {"method": "r²SCAN+U", "program": "dft", "energy_above_hull_meV_per_atom": 0, "magnetic_order": "antiferromagnetic"}, "notes_on_the_results": {"notes": ["Among the atoms of Cu, Vzz lies along 4 different directions.", "By Löwdin's projections, Cu's d orbitals hold 9.24 electrons, and dxy + dx²−y² − (dxz + dyz)/2 − dz² is −0.69, with z along the axis of Vzz. These counts move charge from anions to cations, so they compare only between sites with like neighbours, and to about 0.03 electron. A positive imbalance makes Vzz more positive, but uneven p orbitals, which aren't counted, often outweigh it.", "Where the asymmetry is near 1, Vzz's sign and axis say little.", "The remaining notes are on the crystal's structure and ground state.", "The electrons with a U may settle in several states, and this is the lowest that a search found in this cell."]}, "run_times": {"this_property": ["r²SCAN+U single point with electric field gradients (44 atoms, 96 k-points, spin-polarised): 1.9 min on 16 vCPUs (AMD EPYC).", "r²SCAN+U single point (44 atoms, 96 k-points, spin-polarised): 2.0 min on 16 vCPUs (AMD EPYC).", "Together these used 63 vCPU-minutes."]}}